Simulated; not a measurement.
{"formula": "CuO", "space_group": "C2/m", "property": "magnetic ordering temperature, exchange couplings and magnons", "method": {"name": "r²SCAN linear response, with a classical Monte Carlo", "program": "The DFT code and UppASD 6.0.2", "known_error": "On insulators it came within a fifth of the measured ordering temperature for 10 of 16 in our first test, but within a quarter for only 3 of 11 in a second, where it gave 0.5 to 5 times the measured one."}, "notes": ["These values belong to the calculated collinear order, which may well not be the real one, and another order would have others.", "The spins are turned slightly, with all the electrons free to relax, and the energy is mapped on E = −Σ J e·e over pairs of unit vectors, so a positive J favours parallel spins.", "The response is on a k-mesh of 1,200 points, with 92 empty bands and a smearing of 0.1 eV.", "The response leaves out the U with which the crystal was relaxed.", "The Curie–Weiss temperature is much rougher than an ordering temperature, and can have the wrong sign where couplings compete.", "An element's sites are numbered as they come in the structure.", "The remaining notes are on the crystal's structure and ground state.", "In our tests on ten oxides and oxychlorides of divalent Cu, the gap in r²SCAN with a U missed measured ones by 0.4 eV on average, and was from 1.0 too narrow to 0.4 too wide.", "r²SCAN+U can choose the wrong magnetic order, or give one to a crystal that really has none."], "caution": "Some of these results are doubtful; see the notes after them.", "structure": {"cell": {"a": 5.459, "b": 2.867, "c": 5.524, "beta": 114.92}, "sites": [["Cu", "2a", 0, 0, 0], ["Cu", "2d", 0, 0.5, 0.5], ["O", "4i", 0.1712, 0, 0.7596]], "relaxed_in": "r²SCAN+U (U = 3 eV on Cu)", "starting_structure": "a calculated one from the Alexandria database"}, "values": {"neel_temperature_K": null}, "ground_state": {"method": "r²SCAN+U", "program": "dft", "energy_above_hull_meV_per_atom": 77, "magnetic_order": "antiferromagnetic"}, "notes_on_the_results": {"notes": ["Since this calculation closes the gap, none of the figures below is given as a value.", "In this calculation it is a metal, although the ground state has a gap, so what follows are a metal's couplings and may be far from the insulator's. Its spins are Cu1 0.78 and Cu2 0.79 μB, with what they induce around them. The moment on O (0.16 μB) counts as induced, and not as a spin.", "The chief couplings in meV, each with the first atom's number of such neighbours and how their spins lie: Cu1–Cu1 +2.1 (2 at 2.87 Å, parallel), +0.7 (4 at 3.08 Å, opposed); Cu2–Cu2 +4.4 (2 at 2.87 Å, parallel), −0.6 (4 at 3.08 Å, opposed), −7.4 (2 at 5.73 Å, parallel); Cu1–Cu2 +2.1 (2 at 2.95 Å, opposed), +2.1 (4 at 3.11 Å, parallel), −10.3 (4 at 4.12 Å, opposed), +1.8 (2 at 4.63 Å, opposed). They are chosen by strength, number and nearness, and the strongest left out is Cu2–Cu2 −1.5 (2 at 5.91 Å, parallel).", "All of one atom's couplings add up to: Cu1 +44.0, Cu2 +40.3 meV. In such a sum each counts as positive where it favours this order. The model fades them out between 7 and 14 Å, and each sum is of the faded ones, though the chief couplings are given whole. In the model, parallel spins lie 37 meV per spin above this order, with the structure held.", "Cooled in UppASD, the model ends in a spiral or canted state, 1.5 meV per spin below this order. That gain is 6.6% of the cooled state's energy. In that state the Cu1–Cu2 pairs at 3.11 Å that are parallel in this order have a mean cosine of +0.62, and the Cu1–Cu2 pairs at 4.63 Å that are opposed in this order have a mean cosine of +0.37.", "In a classical Monte Carlo (UppASD) the cooled state orders at 119 K, against 175 K in mean field. That state isn't the collinear order that was calculated. Couplings from small turns may not hold so far from the calculated order, so they suggest only that turning some spins would lower it. Moments this small change their size as they turn, which the model leaves out, so the temperatures may be wrong by a factor of two or more. The Curie–Weiss temperature is −120 K.", "The remaining notes are on the crystal's structure and ground state.", "The crystal lies 77 meV per atom above another structure of this formula, one from the Materials Project in space group C2/c. That structure was calculated in its measured magnetic order, which our search of orders doesn't reach."]}, "run_times": {"this_property": ["r²SCAN single point (8 atoms, 180 k-points, spin-polarised, light settings): 24 s on 4 vCPUs (AMD EPYC).", "r²SCAN single point with exchange couplings (8 atoms, 1,200 k-points, spin-polarised): 50 min on 16 vCPUs (AMD EPYC).", "UppASD, classical Heisenberg Monte Carlo temperature scan with the model's ground state (4 spins and 1,172 couplings per cell, supercells of some thousands of spins): 81 s on 16 vCPUs (AMD EPYC).", "Together these used 14 vCPU-hours."]}}